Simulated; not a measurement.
{"step": "RhCl(CO)2* → RhCl(CO)* + CO*", "covered_by": "O*, 6 in the cell, or 6.0 a nm²", "face": "Rh(111)", "about": "Part of a network of reactions for the thermal atomic layer deposition of Rh on itself. The slab was cut from the crystal at rev-vdW-DF2's lattice (a = 3.811 Å), and is 6.6 Å thick, with its lowest 50% of atoms held. In rev-vdW-DF2's tests of this slab with Cl, CO and an adatom, a finer k-mesh than the energies' moved an energy of adsorption by up to 0.01 eV (0.6%), a wider cell (where the site was the same) by 0.04 eV (2.1%), and more held layers by 0.06 eV (3.0%), where the percentages are of those energies' mean size. The clean slab has no moment in rev-vdW-DF2, but r²SCAN+rVV10 has a magnetic state that is 3 meV an atom lower, which isn't used.", "method": "Plane-wave PAW DFT in our DFT code. rev-vdW-DF2 made the structures and vibrations, from starts that learned potentials proposed, and r²SCAN+rVV10, optB88-vdW and RPBE are single points on those structures. optB88-vdW is close kin to rev-vdW-DF2, so their agreement shows little. RPBE has no dispersion, so it binds large fragments too weakly, to the slab and to each other. A star marks what is adsorbed. Energies are electronic, with no zero-point energy unless they say so. PET-MAD ran with D3 dispersion. The slab is Rh64, with its lowest 32 atoms held, in a cell of 1.01 nm² by 22.5 Å, with a dipole correction. Its k-mesh is 2×2 shifted for structures and 3×3 shifted for energies, which are extrapolated from a Gaussian smearing of 0.2 eV. Each energy had a search for lower electronic states. rev-vdW-DF2's also tested for a magnet, and the other methods have spin only where it found one. In a bond or a structure the slab's atoms are marked (s) and the layer's (l), and z is from the slab's highest atom under the layer alone. Atoms count as bonded within 1.22 times the sum of their covalent radii plus 0.1 Å, and hollows of different stacking aren't told apart. Wavenumbers are with the slab held still, so by the reduced mass the stretch of a bond to one of its atoms is too low, by up to about half where that atom is much the lighter. The layer is held still too, so the stretch of a heavy atom's bond to one of its light atoms can be several times too low. The layer's copies are spectators, and whatever the equation names is added to them. Every structure has that same count, which stay whole on the slab but are arranged anew, and its energy is taken against the layer alone, as its own search arranged it, which needn't be the lowest way. What is added can squeeze the spectators into the rest of a small cell, which can cost more than on a wide face at this coverage. Only a metal atom that is added, bare or in a complex, may bond to spectators, and not if one of its ligands is their like. Any other bond to one counts as another species, and so as another step. Whether such a layer would form, or last at a process's temperature, isn't tested here. Each reactant and product is at its lowest found, in a cell of its own with the whole layer. But RhCl(CO)2* was sought by landing the free molecule, so a lower form may lie behind a barrier. A path may pass through such a form, and the values still count from the given one.", "the_layer_alone_in_rev-vdW-DF2": {"copies_by_their_bonds": {"O to 3 Rh": 6}}, "search": "The learned potential PET-MAD began 18 scans and 40 guesses with the bonds half made, tried tops in 64 further arrangements of the spectators, and refined the lowest. DFT tried 3 of its lowest paths, and a lower one may exist. Moves between sites, of the spectators too, are taken to be faster than the step.", "known_errors": ["Against 15 barriers of small molecules on Ru, Rh, Ir and NiAl, derived from measurements (three are those of functionals that match molecular beams, one of them RPBE), the mean absolute error was 0.41 eV (46% of the mean size) in rev-vdW-DF2, 0.50 (55%) in r²SCAN+rVV10, 0.35 (39%) in optB88-vdW and 0.16 (18%) in RPBE. On average rev-vdW-DF2 put the 7 from the gas 0.56 eV (77%) too low, the 5 splittings on the surface 0.29 eV (31%) too low and the 3 recombinations 0.28 eV (22%) too high. In rev-vdW-DF2, 29 differences between them of over 0.2 eV (0.87 on average) were 58% off, and 86% had the right sign. So rev-vdW-DF2 missed our pass mark (0.2 eV and 25%, with differences under 50% off and 85% right in sign). RPBE met it. Trends between faces are barely tested. No measured case had a halogen, a precursor or a large ligand, or was on Mo or a silicide.", "In all 26 whole reactions that were checked against tabulated enthalpies (of metal halides, carbonyls and RuO₄), all four methods put the way from the gaseous precursor to the film too far uphill, by a mean 1.6 to 1.9 eV a molecule (47% to 57% of the mean size). Their spread doesn't show this error, and how it's shared among the steps is unknown.", "That check is of clean faces. Among spectators only two values were checked, water's binding among O on Ru and CO's barrier to burning among O on Rh (with 0.44 of a layer, against the measured 0.5), and the mean absolute error was 0.18 eV (20% of the mean size) in rev-vdW-DF2, 0.33 (37%) in r²SCAN+rVV10, 0.18 (21%) in optB88-vdW and 0.27 (30%) in RPBE. These are too few for a pass.", "A lower arrangement may exist. A fragment that is no step's reactant has seldom had such a start.", "Of 161 random states and tops on covered faces, a search twice as long from another seed found one lower by over 0.1 eV for 29 (18%), by 1.12 eV at most, and only a higher one for 25. It found one for 1 of the 2 that had none.", "In 14 random cases with no spin in the narrower cells, VASP's r²SCAN+rVV10 gave the saddles' heights over their two ends within 0.008 eV of this program's on average (1.0% of their mean size), and 0.04 eV at worst."], "outcome": "The top is a saddle that was converged on DFT's forces, with a negative curvature along its mode. DFT relaxations from its two sides gave the structures before and after it. Those could stop at 0.05 eV/Å, so either may be a shelf and no true minimum.", "top_above_the_reactants_eV": {"covered": {"rev-vdW-DF2": 0.31, "r²SCAN+rVV10": 0.27, "optB88-vdW": 0.45, "RPBE": 0.67, "range": "0.40 eV, 94% of their mean size (0.18 eV without RPBE)"}, "clean": {"rev-vdW-DF2": 0.29, "r²SCAN+rVV10": 0.31, "optB88-vdW": 0.27, "RPBE": 0.26}}, "top_above_the_free_molecule_eV": {"covered": {"rev-vdW-DF2": -2.2, "r²SCAN+rVV10": -2.68, "optB88-vdW": -2.17, "RPBE": -0.36, "range": "2.32 eV, 125% of their mean size (0.51 eV without RPBE)", "signs": "agree"}, "clean": {"rev-vdW-DF2": -3.29, "r²SCAN+rVV10": -3.82, "optB88-vdW": -3.26, "RPBE": -1.66}}, "rise_of_the_top_from_the_clean_face_eV": {"rev-vdW-DF2": 1.09, "r²SCAN+rVV10": 1.15, "optB88-vdW": 1.09, "RPBE": 1.3, "range": "0.21 eV, 18% of their mean size (0.06 eV without RPBE)", "signs": "agree"}, "entrance": "PET-MAD pressed the molecule through the layer onto the slab and lifted it off in several ways, and DFT relaxed only the highest point of the lowest one or two, with the height of its centre held and springs that keep its bonds from stretching far, which can raise it. A point whose layer then moved by over 0.8 Å is passed over, so the easiest way in may be lower. It lay 4.0 Å from the slab, and at -0.39 eV against the free molecule in rev-vdW-DF2. So no clear barrier over the gas was seen, but the potential may hide one further in.", "rates": {"about": "By transition-state theory, at kT/h over the highest in free energy of the top and the two sides, with no tunnelling, diffusion or count of equivalent paths. Where two fragments meet, a constant is per site, and is to be multiplied by both coverages. The adsorbate's atoms vibrate harmonically on a rigid slab, with imaginary modes and those under 50 cm⁻¹ raised to that, which understates the entropy of what is loosely bound. They leave out the layer's own vibrations and the entropy of its arrangements. The products apart have no energy here, so no rise to them is counted.", "°C": [200, 300, 400], "forward": {"rev-vdW-DF2_zero_point_change_to_the_top_eV": -0.06, "rev-vdW-DF2_prefactor_over_the_top_at_300_°C_per_s": "2.6e+12", "log10_rate_constant_per_s": {"rev-vdW-DF2": [9.8, 10.3, 10.6], "r²SCAN+rVV10": [10.2, 10.6, 10.9], "optB88-vdW": [8.2, 9.0, 9.5], "RPBE": [5.9, 7.1, 7.9], "range": [4.3, 3.5, 3.0], "range_without_RPBE": [2.0, 1.6, 1.4]}}, "from_the_gas": {"about": "Of an ideal gas that is trapped at every collision, and then either leaves or takes this step, on 15 sites a nm². It assumes a free way to where the path begins, which may be a ready hole in the layer, so the real chance may be orders of magnitude lower.", "collisions_per_site_and_s_at_10_Pa": [5800.0, 5300.0, 4900.0], "log10_chance_per_collision_if_the_way_in_is_free": {"rev-vdW-DF2": [0.0, 0.0, 0.0], "r²SCAN+rVV10": [0.0, 0.0, 0.0], "optB88-vdW": [0.0, 0.0, 0.0], "RPBE": [-2.1, -2.6, -2.9], "range": [2.1, 2.6, 2.9], "range_without_RPBE": [0.0, 0.0, 0.0]}}}, "in_rev-vdW-DF2": {"apart": {"RhCl(CO)2*": "Rh to 1 Rh; Cl to 1 Rh; Rh to a spectator's O", "CO*": "C to 1 Rh"}, "along_the_path": {"before": {"eV_against_the_top_on_the_structures_mesh": -0.02, "parting_Rh1–C2_Å": 2.12, "bonded": "Rh to 3 Rh; C to 1 Rh (×2); Cl to 1 Rh"}, "top": {"eV_against_the_top_on_the_structures_mesh": 0.0, "parting_Rh1–C2_Å": 2.38, "bonded": "Rh to 3 Rh; C to 1 Rh (×2); Cl to 1 Rh"}, "after": {"eV_against_the_top_on_the_structures_mesh": -0.14, "parting_Rh1–C2_Å": 3.24, "bonded": "Rh to 3 Rh; C to 1 Rh (×2); Cl to 1 Rh"}}, "at_the_top": {"bonds_to_the_slab_Å": {"Rh1–Rh(s)": [2.52, 2.67, 2.68], "C2–Rh(s)": [1.9], "C4–Rh(s)": [2.04], "Cl6–Rh(s)": [2.43]}, "own_bonds_Å": {"Rh1–C2": 2.38, "C2–O3": 1.17, "Rh1–C4": 1.95, "C4–O5": 1.17, "Rh1–Cl6": 2.39}, "bader_charge_e": -0.38, "bader_charges_e": {"Rh1": 0.37, "C2": 0.9, "O3": -1.06, "C4": 0.84, "O5": -1.05, "Cl6": -0.38}, "work_function_eV": {"the_layer_alone": 6.18, "with_it": 6.16}, "wavenumbers_cm-1": "150i 52 65 80 95 105 167 184 199 206 256 368 373 378 422 467 1833 1865", "to_the_nearest_spectators_Å": ["Rh1–O(l) 3.38", "Cl6–O(l) 3.46", "C4–O(l) 3.82"], "structure_Å": "Rh1 0.00 0.00 1.93; C2 2.12 -1.08 1.82; O3 2.40 -0.93 2.95; C4 -0.70 -1.82 1.98; O5 -1.12 -2.54 2.81; Cl6 0.00 2.37 2.23; Rh(s) -0.36 -1.77 -0.03; Rh(s) -1.63 0.64 -0.10; Rh(s) 1.02 0.64 -0.28; Rh(s) 2.33 -1.61 0.01; Rh(s) -0.27 2.91 -0.12; O(l) -2.95 1.45 1.13; O(l) 2.42 4.60 1.16; O(l) -4.32 -0.96 1.13"}}, "run_times": ["a search for a fragment's layers with the learned potential PET-MAD (84 atoms): 712 s on 16 vCPUs (AMD EPYC).", "anneals by molecular dynamics, and relaxations with a learned potential, and not DFT (70 atoms): 103 s on one shared H100.", "relaxations with a learned potential, and not DFT (70 atoms): 1 s on one shared H100.", "rev-vdW-DF2 relaxation of a slab in our DFT code, 4 runs (70 atoms): 34 to 56 s each on 16 vCPUs (AMD EPYC).", "rev-vdW-DF2 single point on a slab in our DFT code, with a search for lower electronic states, 3 runs (70 to 76 atoms): 15 to 538 s each on 16 vCPUs (AMD EPYC, Intel Xeon).", "a search for a fragment's poses with the learned potential PET-MAD (70 atoms): 605 s on 16 vCPUs (AMD EPYC).", "a search for a step's saddles with the learned potential PET-MAD, 2 runs (70 to 76 atoms): 516 to 900 s each on 16 vCPUs (AMD EPYC).", "a search for a fragment's poses among spectators with the learned potential PET-MAD (76 atoms): 846 s on 16 vCPUs (Intel Xeon).", "rev-vdW-DF2 search for a saddle and its ends in our DFT code, with the learned potential PET-MAD choosing the steps (76 atoms): 1,181 s on 16 vCPUs (Intel Xeon).", "r²SCAN+rVV10 single point on a slab in our DFT code, with a search for lower electronic states, 2 runs (70 to 76 atoms): 150 to 168 s each on 16 vCPUs (AMD EPYC).", "optB88-vdW single point on a slab in our DFT code, with a search for lower electronic states, 2 runs (70 to 76 atoms): 65 to 76 s each on 16 vCPUs (Intel Xeon).", "RPBE single point on a slab in our DFT code, with a search for lower electronic states, 2 runs (70 to 76 atoms): 28 to 137 s each on 16 vCPUs (AMD EPYC, Intel Xeon).", "rev-vdW-DF2 force constants of an adsorbate by finite differences in our DFT code (76 atoms): 388 s on 16 vCPUs (AMD EPYC)."]}